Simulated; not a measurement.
{"formula": "Na3NpO4(OH)2·6H2O", "space_group": "C2/c", "property": "Bader charges", "method": {"name": "r²SCAN+rVV10, with Bader's analysis of the density", "program": "our DFT code", "known_error": "In our tests on over 100 crystals, our DFT code's and VASP's mean charges of an element differed by 0.01 e in the median, and by about 0.3 e at most, in perchlorates, where our DFT code's match a calculation with all the electrons."}, "notes": ["Sites are numbered by element in the order of the structure's list, and are given only where an element's atoms differ by 0.05 e or more.", "A Bader charge is not an oxidation state: in a salt it's usually smaller, and in an alloy it also counts how the atoms share the space.", "Our own script averages the atoms' charges, and gives any maximum of the density on a bond between two like atoms of a non-metal or metalloid to those atoms.", "The values leave out spin–orbit coupling.", "The remaining notes are on the crystal's structure and ground state.", "Where empty 5f levels set the gap, that in r²SCAN+rVV10 can be far narrower than a hybrid functional's, and we haven't tested it against measurement.", "With spin–orbit coupling a gap in r²SCAN+rVV10 is usually too narrow, so it needn't be nearer the real one than the gap without."], "values": {"mean_charges_e": {"Na": 0.89, "Np": 2.95, "O": -1.19, "H": 0.62}, "charges_of_unlike_sites_e": {"O1": -1.27, "O2": -1.26, "O3": -1.28, "O4": -1.02, "O5": -1.3, "O6": -0.99, "H1": 0.58, "H2": 0.62, "H3": 0.62, "H4": 0.62, "H5": 0.64, "H6": 0.62, "H7": 0.62}, "mean_basin_volumes_Å3": {"Na": 8.4, "Np": 13.6, "O": 17.3, "H": 1.9}}, "structure": {"cell": {"a": 12.942, "b": 8.737, "c": 10.919, "beta": 118.07}, "sites": [["Na", "4e", 0, 0.5818, 0.25], ["Na", "8f", 0.1286, 0.1599, 0.3843], ["Np", "4c", 0.25, 0.25, 0], ["O", "8f", 0.0622, 0.0438, 0.1682], ["O", "8f", 0.0962, 0.3795, 0.0048], ["O", "8f", 0.1329, 0.391, 0.272], ["O", "8f", 0.1551, 0.233, 0.8036], ["O", "8f", 0.1562, 0.3267, 0.5623], ["O", "8f", 0.1936, 0.0597, 0.0246], ["H", "8f", 0.0233, 0.333, 0.9903], ["H", "8f", 0.0832, 0.0598, 0.7065], ["H", "8f", 0.0996, 0.0546, 0.1092], ["H", "8f", 0.1349, 0.3827, 0.1833], ["H", "8f", 0.1311, 0.4354, 0.5436], ["H", "8f", 0.1672, 0.3019, 0.6552], ["H", "8f", 0.2035, 0.4463, 0.3361]], "relaxed_in": "r²SCAN+rVV10", "starting_structure": "a calculated one from the Materials Project"}, "ground_state": {"method": "r²SCAN+rVV10", "program": "our DFT code", "energy_above_hull_meV_per_atom": 2, "magnetic_order": "none"}, "run_times": {"this_property": ["Our DFT code, r²SCAN+rVV10 single point with Bader charges (60 atoms, 75 k-points): 38 s on 16 vCPUs (AMD EPYC)."]}}